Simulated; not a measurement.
{"formula": "Ca(OH)2", "space_group": "P-3m1", "property": "the elastic constants, and the bulk, shear and Young's moduli", "method": {"name": "small strains, starting from the crystal as relaxed in rVV10", "program": "VASP 6.6.1", "run_in": "rVV10", "as_run": ["VASP strained the relaxed crystal, in rVV10."], "by_quantity": ["bulk modulus: rVV10, Hill's mean"], "in_general": "The cell is strained slightly along each independent direction, its atoms are relaxed, and the elastic constants are read from the stresses, in the ground state's own method and magnetic order. The moduli are Hill's means for a dense polycrystal at 0 K. They say how a perfect crystal gives at first, and nothing of when it yields or breaks. Our DFT code, VASP or ABINIT gives the forces and stresses, and our own scripts fit the constants to them. Outside our DFT code they also relax the atoms, and they correct VASP's stress for its cutoff."}, "notes": ["VASP strained the relaxed crystal, in rVV10."], "structure": {"cell": {"a": 3.597, "c": 4.8}, "sites": [["Ca", "1a", 0, 0, 0], ["O", "2d", "1/3", "2/3", 0.2399], ["H", "2d", "1/3", "2/3", 0.4425]], "relaxed_in": "rVV10", "starting_structure": "a measured one from the Crystallography Open Database"}, "values": {"bulk_modulus_in_GPa": 42, "shear_modulus_in_GPa": 23, "Young's_modulus_in_GPa": 59}, "notes_on_the_results": {"notes": ["Elastic constants in GPa (atoms relaxed under strains of about 1%, x along a and y in the plane of a and b): C₁₁ = 107, C₁₂ = 35.8, C₁₃ = 16.1, C₃₃ = 53.0, C₄₄ = 13.4, C₁₄ = −0.8.", "A polycrystal, by Hill's mean: bulk modulus 41.5 GPa, shear modulus 23.2 GPa, Young's modulus 58.6 GPa, Poisson's ratio 0.26."]}, "run_times": {"this_calculation": ["The learned potential PET-OMat, finite-difference Hessian to precondition DFT's relaxation, 5 runs (5 atoms): 10 to 12 s each on 4 vCPUs (AMD EPYC), summing to 54 s.", "VASP, rVV10 relaxation in a fixed cell for the elastic constants, 5 runs (5 atoms, 384 k-points): from 37 s to 2.3 min (both of those: 2 steps) on 16 vCPUs (AMD EPYC), summing to 6.5 min.", "Together these used 1.8 vCPU-hours."]}}